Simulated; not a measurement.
{"formula": "K4NaAuP2", "space_group": "P6_3/mmc", "property": "electric field gradients and quadrupole couplings", "method": {"name": "r²SCAN+rVV10", "program": "dft", "known_error": "These runs use's own PAW data, which differ from the ground state's."}, "notes": ["The gradients are for atoms at rest. Vzz is the tensor's principal value of largest size. A coupling is the size of eQVzz/h, for the isotope's tabulated quadrupole moment Q (Stone, IAEA, INDC(NDS)-0833, 2021). A site's number counts its element's sites in the structure's order.", "Spin–orbit coupling is left out, which can move the gradients at and beside Au. In our tests it moved some heavy elements' by next to nothing, and Bi's in Bi₂Se₃ by over half."], "caution": "The crystal's structure or ground state is in some doubt; see the notes after the results.", "values": {"sites": {"K1": {"Vzz_1e21_V_per_m2": 4.65, "asymmetry": 0.0, "isotope": "39K", "quadrupole_coupling_size_MHz": 6.78, "highest_NQR_line_MHz": 3.39}, "K2": {"Vzz_1e21_V_per_m2": -0.52, "asymmetry": 0.0, "isotope": "39K", "quadrupole_coupling_size_MHz": 0.759, "highest_NQR_line_MHz": 0.379}, "Na": {"Vzz_1e21_V_per_m2": 0.81, "asymmetry": 0.0, "isotope": "23Na", "quadrupole_coupling_size_MHz": 2.04, "highest_NQR_line_MHz": 1.02}, "Au": {"Vzz_1e21_V_per_m2": -60.9, "asymmetry": 0.0, "Vzz_axis": "along c (towards a neighbouring P)", "isotope": "197Au", "quadrupole_coupling_size_MHz": 805, "highest_NQR_line_MHz": 402}, "P": {"Vzz_1e21_V_per_m2": 2.42, "asymmetry": 0.0}}}, "structure": {"cell": {"a": 5.475, "c": 18.625}, "sites": [["K", "4e", 0, 0, 0.1517], ["K", "4f", "1/3", "2/3", 0.0506], ["Na", "2c", "1/3", "2/3", 0.25], ["Au", "2d", "1/3", "2/3", 0.75], ["P", "4f", "1/3", "2/3", 0.6226]], "relaxed_in": "r²SCAN+rVV10", "starting_structure": "a calculated one, made by putting other elements into a structure from the Materials Project or the Crystallography Open Database and relaxing it with the learned potential PET-OMat"}, "ground_state": {"method": "r²SCAN+rVV10", "program": "dft", "energy_above_hull_meV_per_atom": 46, "magnetic_order": "none"}, "notes_on_the_results": {"notes": ["By Löwdin's projections in the DFT code, Au's d orbitals hold 9.69 electrons, and dxy + dx²−y² − (dxz + dyz)/2 − dz² is +0.22, with z along the axis of Vzz. These counts move charge from anions to cations, so they compare only between sites with like neighbours, and to about 0.03 electron. A positive imbalance makes Vzz more positive, but uneven p orbitals, which aren't counted, often outweigh it.", "The gradient at Au is less sure than the known error says. Those of linear gold(I) were 11 to 38% too small, and those of square-planar gold(III) up to 1.9 mm/s off, most of all where the measured one is near zero.", "The remaining notes are on the crystal's structure and ground state.", "At its size, the gap in r²SCAN+rVV10 is typically 20 to 40% too narrow, by our tests, and can be under half the real one."]}, "run_times": {"this_property": ["r²SCAN+rVV10 single point with electric field gradients (16 atoms, 98 k-points): 36 s on 4 vCPUs (Intel Xeon).", "r²SCAN+rVV10 single point (16 atoms, 98 k-points): 40 s on 4 vCPUs (Intel Xeon).", "Together these used 5.1 vCPU-minutes."]}}